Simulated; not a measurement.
{"material": "amorphous SiO₂/largely crystalline HfO₂ with an oxide layer of 75% C and 25% Dy", "family": "dipole layers between amorphous silica and largely crystalline hafnia", "design": {"dopant": "Dy", "codopant": "C", "share": 75}, "added_cations_1e14_per_cm2": {"C": 5.44, "Dy": 1.81}, "method": "Learned potentials made this structure. NEP89 quenched the two films, and PET-MAD relaxed them, and then, with every mass set to 25 u, melted the middle of the stack at 5000 K, held it at 3200 K for 4.5 ps, cooled it to 1400 K in 9 ps and then to 100 K, and relaxed it. r²SCAN in our DFT code at 500 eV (PAW, Γ point, dipole correction) then relaxed it for up to 12 steps, towards 0.12 eV/Å. Atoms tagged 0 stayed where the potentials put them, and those tagged 2 moved as one body. The undoped stacks' and crystalline oxides' values were calculated beforehand in our DFT code, with the same PAW files. A threshold shift is the vacuum step of a blank, which is the same stack with a layer of HfO₂, less this stack's. The learned potential is poor for open 4f shells, so it melted Y in place of Dy, and only the DFT relaxation tells the two apart. There Dy is trivalent, with its 4f electrons held in the core, so their levels are left out of the gap. In trials with C alone, no chain of bonds joined the silica to the hafnia in 12 of 16 cells. The shift of such a cell is that of two separate faces with the oxide between them, and not of a bonded gate stack. About half of the carbon was free CO₂.", "check_against_measurements": "This method missed its check: for six elements, differences between mean shifts were 0.32 V off, where 0.25 was allowed and predicting no change gives 0.44. That supports a large change's direction, and not its size. The other quantities are unchecked. No measured shift was compared for C. Measured with Dy alone, in other stacks: about −0.25 V from a 1 nm cap, of which an unknown share reached the interface (Van Elshocht et al., Journal of Vacuum Science and Technology B 27, 209, 2009).", "limits": "There is no silicon channel, gate metal or fixed charge, and the layer was put at the interface by hand. The potentials have no explicit long-range electrostatics. PET-MAD's energies favour large dipoles more than r²SCAN's do, so it probably exaggerates differences between layers. The slab's free faces can set its gap. The melt's height is fixed by an assumed volume for each oxide, which the added thickness mostly repeats.", "note": "This is one small glass. Its step scatters from glass to glass by 0.6 to 1.2 V, depending on the layer, so only the mean of many is a prediction. A state's shares are as our DFT code divides it among the atoms, and another division would give other shares.", "caution": "Some of these results are doubtful; see the notes after them.", "zero_of_the_shifts": "The blank only adds HfO₂ to HfO₂, which should shift nothing, yet its vacuum step lies 0.26 ± 0.05 V from that of the stack with no layer, for an unknown cause. So the zero of these shifts is unsure by about that much, and those from the blank were mostly more negative than the measured ones.", "r2SCAN": {"vacuum_step_hafnia_less_silica_eV": -1.34, "slab_gap_eV": 4.513, "highest_filled_state_shares": {"O": 0.96, "Si": 0.0, "Hf": 0.04, "C": 0.0, "Dy": 0.0}, "lowest_empty_state_shares": {"O": 0.41, "Si": 0.0, "Hf": 0.59, "C": 0.0, "Dy": 0.0}, "threshold_shift_V": -0.231, "largest_force_left_eV_per_angstrom": 0.703, "dopants": {"C": {"effective_coordination_number": 2.26, "oxygen_bond_angstrom": 1.198, "share_of_its_oxygens_on_Si": 0.0, "share_of_its_oxygens_on_Hf": 0.29}, "Dy": {"effective_coordination_number": 4.33, "oxygen_bond_angstrom": 2.201, "share_of_its_oxygens_on_Si": 0.36, "share_of_its_oxygens_on_Hf": 0.36}}, "Si_O_Si_bridges": 46, "oxygens_on_one_Si": 4, "O_O_bonds": 0}, "structure_from_the_learned_potentials": {"cell_angstrom": [10.5, 10.5, 30.0], "elements": "O Si Si O O Si Si O O Si O O O O O O Si Si O O O O O Si O O O O O Si O O Si Si Si O O O O O Si O Si O O Si O Si O O O O O O Si Si Si O Si O Si O O O O O Si Si Si O O O O O O O Hf O O Hf Hf O Hf O Hf O O Hf O O O Hf O O Hf O Hf O O Hf O O O O Hf O O O Hf Hf O O O Hf O Hf O Hf O O O Hf O Hf O Hf O O O Hf O O Hf O O Hf O Hf O O O Hf O O C O O O O O O C C C O O O O O O C O Dy O C O Dy", "tags": "01110110100100100000110011110000010110001101001101000110001101001101100012212112121121211212222111121122221221122221211121122112121112212211212211111111111111111111111", "positions_angstrom": [[3.617, 1.126, 7.374], [0.134, 0.669, 11.479], [7.832, 0.601, 11.877], [7.879, 0.771, 10.222], [2.63, 7.328, 5.547], [6.901, 4.77, 10.879], [2.946, 1.299, 11.477], [6.095, 4.151, 5.784], [9.75, 7.972, 12.991], [1.507, 3.139, 6.17], [9.418, 0.23, 6.001], [2.243, 8.435, 10.003], [2.141, 4.634, 5.931], [0.182, 6.115, 5.993], [6.233, 3.391, 10.244], [10.441, 2.784, 5.838], [6.279, 2.517, 5.974], [1.749, 6.162, 6.323], [7.219, 9.412, 6.853], [8.988, 1.961, 7.924], [3.392, 10.242, 11.665], [9.345, 0.978, 12.394], [2.459, 2.173, 5.273], [8.832, 9.543, 6.954], [8.68, 5.064, 14.461], [4.553, 8.02, 11.206], [8.312, 7.608, 10.791], [2.016, 8.026, 12.448], [9.32, 8.074, 6.558], [2.61, 7.685, 8.643], [4.846, 8.746, 6.314], [6.202, 2.205, 7.573], [6.778, 5.261, 6.775], [8.215, 8.073, 12.364], [9.443, 6.507, 6.929], [10.421, 1.279, 9.991], [6.762, 1.517, 12.568], [1.699, 2.822, 7.765], [9.465, 6.393, 8.561], [7.808, 2.2, 5.523], [0.462, 8.068, 11.889], [6.086, 6.094, 10.432], [3.26, 8.761, 6.09], [0.197, 6.791, 10.874], [5.09, 1.649, 5.258], [9.194, 1.832, 6.299], [2.936, 1.617, 9.872], [3.09, 8.7, 11.378], [9.324, 9.931, 8.452], [8.489, 5.036, 10.58], [3.969, 6.852, 8.956], [2.619, 8.9, 7.568], [6.53, 4.688, 8.274], [0.269, 9.56, 11.282], [7.282, 5.556, 13.862], [3.077, 2.262, 8.401], [6.088, 8.315, 7.22], [6.265, 6.781, 6.73], [9.259, 6.432, 10.163], [1.438, 1.365, 12.088], [3.602, 1.123, 5.743], [3.831, 2.298, 12.324], [8.343, 5.433, 6.43], [1.749, 6.509, 7.931], [7.584, 9.542, 12.324], [1.162, 4.438, 15.557], [5.746, 3.326, 8.652], [9.105, 0.888, 9.149], [5.216, 7.323, 9.889], [5.972, 8.356, 8.853], [3.092, 10.142, 5.24], [4.138, 3.494, 8.501], [3.809, 8.065, 19.051], [0.248, 7.916, 22.736], [0.296, 9.668, 24.691], [1.441, 9.53, 21.14], [1.662, 9.666, 23.216], [1.352, 7.955, 19.042], [1.308, 2.675, 21.085], [6.911, 2.659, 23.235], [0.019, 7.871, 20.565], [5.5, 0.914, 22.746], [7.857, 2.491, 18.936], [4.198, 2.8, 20.135], [9.503, 4.41, 24.327], [4.117, 5.977, 20.527], [8.355, 9.664, 24.756], [0.326, 4.42, 20.52], [9.064, 8.027, 19.018], [8.023, 4.409, 22.948], [7.632, 5.968, 17.298], [6.911, 6.16, 23.234], [3.098, 9.664, 24.75], [8.357, 6.163, 24.756], [1.662, 2.665, 23.213], [10.408, 7.264, 16.306], [2.672, 6.286, 19.089], [1.1, 5.017, 18.767], [6.632, 4.519, 19.069], [6.914, 9.661, 23.23], [9.396, 5.984, 20.455], [1.184, 0.535, 19.047], [5.541, 2.659, 24.707], [5.496, 4.409, 22.748], [1.661, 6.166, 23.216], [2.777, 7.916, 22.932], [9.434, 9.688, 20.91], [8.026, 7.911, 22.943], [9.501, 7.912, 24.326], [5.447, 4.44, 20.688], [6.622, 6.189, 21.076], [5.497, 7.905, 22.748], [8.356, 2.659, 24.76], [9.503, 0.913, 24.325], [5.542, 6.158, 24.707], [7.955, 9.686, 19.556], [0.246, 4.415, 22.735], [7.779, 6.419, 19.29], [7.313, 7.067, 13.256], [3.795, 0.954, 19.085], [0.298, 2.665, 24.692], [5.336, 0.883, 20.632], [6.596, 2.644, 21.055], [4.244, 4.413, 24.328], [5.541, 9.662, 24.697], [2.54, 9.668, 19.505], [1.461, 6.214, 21.063], [2.78, 0.914, 22.93], [4.125, 5.654, 17.708], [4.244, 7.912, 24.328], [4.132, 9.726, 20.887], [6.566, 0.765, 19.087], [0.016, 1.056, 20.483], [2.776, 4.418, 22.932], [0.297, 6.163, 24.693], [5.134, 7.929, 20.604], [0.25, 0.919, 22.734], [4.246, 0.912, 24.327], [9.023, 0.817, 19.005], [9.382, 2.977, 20.214], [8.028, 0.912, 22.94], [5.762, 4.939, 16.971], [3.099, 2.665, 24.743], [3.099, 6.166, 24.748], [5.452, 2.463, 16.185], [2.875, 9.003, 16.235], [9.419, 9.358, 16.295], [6.13, 5.295, 14.973], [1.796, 4.29, 10.709], [5.763, 1.485, 15.489], [2.874, 5.206, 14.204], [3.546, 2.263, 19.06], [2.031, 4.82, 14.878], [2.79, 4.69, 11.144], [3.781, 5.102, 11.585], [8.72, 3.283, 17.401], [2.948, 2.887, 18.244], [6.648, 9.694, 21.136], [6.55, 8.033, 19.187], [6.755, 4.595, 12.539], [9.914, 8.324, 16.304], [6.015, 2.83, 17.315], [9.418, 4.956, 16.438], [5.04, 8.314, 15.769], [3.964, 8.664, 16.002], [4.642, 3.386, 15.733], [5.463, 2.803, 13.482]]}, "structure_after_r2SCAN": {"cell_angstrom": [10.5, 10.5, 30.0], "elements": "O Si Si O O Si Si O O Si O O O O O O Si Si O O O O O Si O O O O O Si O O Si Si Si O O O O O Si O Si O O Si O Si O O O O O O Si Si Si O Si O Si O O O O O Si Si Si O O O O O O O Hf O O Hf Hf O Hf O Hf O O Hf O O O Hf O O Hf O Hf O O Hf O O O O Hf O O O Hf Hf O O O Hf O Hf O Hf O O O Hf O Hf O Hf O O O Hf O O Hf O O Hf O Hf O O O Hf O O C O O O O O O C C C O O O O O O C O Dy O C O Dy", "tags": "01110110100100100000110011110000010110001101001101000110001101001101100012212112121121211212222111121122221221122221211121122112121112212211212211111111111111111111111", "positions_angstrom": [[3.617, 1.126, 7.374], [0.119, 0.671, 11.472], [7.82, 0.618, 11.873], [7.874, 0.796, 10.219], [2.63, 7.328, 5.547], [6.919, 4.768, 10.79], [2.926, 1.298, 11.438], [6.095, 4.151, 5.784], [9.712, 7.982, 12.963], [1.507, 3.139, 6.17], [9.418, 0.23, 6.001], [2.245, 8.433, 10.006], [2.141, 4.634, 5.931], [0.182, 6.115, 5.993], [6.247, 3.368, 10.221], [10.441, 2.784, 5.838], [6.279, 2.517, 5.974], [1.749, 6.162, 6.323], [7.219, 9.412, 6.853], [8.988, 1.961, 7.924], [3.404, 10.253, 11.654], [9.335, 0.981, 12.391], [2.459, 2.173, 5.273], [8.832, 9.543, 6.954], [8.617, 5.121, 14.315], [4.551, 8.024, 11.208], [8.316, 7.605, 10.756], [1.994, 8.072, 12.454], [9.32, 8.074, 6.558], [2.61, 7.685, 8.643], [4.846, 8.746, 6.314], [6.202, 2.205, 7.573], [6.778, 5.261, 6.775], [8.186, 8.085, 12.32], [9.443, 6.507, 6.929], [10.413, 1.287, 9.989], [6.752, 1.52, 12.586], [1.699, 2.822, 7.765], [9.465, 6.393, 8.561], [7.808, 2.2, 5.523], [0.447, 8.084, 11.884], [6.064, 6.084, 10.407], [3.26, 8.761, 6.09], [0.203, 6.786, 10.886], [5.09, 1.649, 5.258], [9.194, 1.832, 6.299], [2.899, 1.572, 9.835], [3.088, 8.708, 11.383], [9.324, 9.931, 8.452], [8.506, 5.03, 10.526], [3.969, 6.852, 8.956], [2.619, 8.9, 7.568], [6.53, 4.688, 8.274], [0.238, 9.563, 11.256], [7.214, 5.56, 13.723], [3.077, 2.262, 8.401], [6.088, 8.315, 7.22], [6.265, 6.781, 6.73], [9.276, 6.43, 10.154], [1.434, 1.336, 12.088], [3.602, 1.123, 5.743], [3.803, 2.376, 12.187], [8.343, 5.433, 6.43], [1.749, 6.509, 7.931], [7.568, 9.553, 12.278], [0.84, 4.209, 15.292], [5.746, 3.326, 8.652], [9.101, 0.889, 9.148], [5.207, 7.33, 9.887], [5.972, 8.356, 8.853], [3.092, 10.142, 5.24], [4.138, 3.494, 8.501], [3.22, 8.045, 18.546], [-0.351, 7.972, 22.211], [-0.302, 9.723, 24.166], [0.863, 9.604, 20.589], [1.064, 9.722, 22.691], [0.779, 7.998, 18.509], [0.714, 2.735, 20.557], [6.313, 2.715, 22.71], [-0.541, 7.953, 20.051], [4.901, 0.97, 22.221], [7.213, 2.498, 18.462], [3.579, 2.897, 19.684], [8.904, 4.466, 23.802], [3.516, 6.02, 20.056], [7.756, 9.719, 24.232], [-0.285, 4.469, 20.02], [8.517, 8.096, 18.539], [7.424, 4.465, 22.423], [7.292, 5.96, 16.934], [6.312, 6.216, 22.709], [2.499, 9.72, 24.226], [7.758, 6.219, 24.231], [1.063, 2.721, 22.689], [10.135, 7.163, 15.934], [2.092, 6.315, 18.601], [0.369, 5.104, 18.18], [6.125, 4.593, 18.635], [6.316, 9.717, 22.705], [8.833, 6.074, 20.038], [0.582, 0.587, 18.506], [4.942, 2.715, 24.182], [4.897, 4.465, 22.223], [1.062, 6.222, 22.691], [2.179, 7.972, 22.407], [8.846, 9.747, 20.421], [7.427, 7.967, 22.418], [8.903, 7.968, 23.801], [4.851, 4.509, 20.186], [6.017, 6.255, 20.582], [4.898, 7.961, 22.223], [7.757, 2.715, 24.235], [8.905, 0.968, 23.8], [4.943, 6.214, 24.182], [7.378, 9.732, 19.062], [-0.353, 4.47, 22.21], [7.253, 6.497, 18.847], [7.231, 7.093, 13.171], [3.178, 1.074, 18.598], [-0.3, 2.721, 24.167], [4.726, 0.934, 20.113], [6.0, 2.684, 20.522], [3.646, 4.469, 23.804], [4.942, 9.718, 24.172], [1.958, 9.724, 18.92], [0.91, 6.246, 20.504], [2.181, 0.969, 22.405], [3.685, 5.624, 17.326], [3.646, 7.968, 23.804], [3.537, 9.77, 20.304], [5.956, 0.75, 18.584], [-0.559, 1.099, 19.957], [2.177, 4.474, 22.408], [-0.301, 6.219, 24.168], [4.558, 7.972, 20.089], [-0.348, 0.975, 22.21], [3.647, 0.968, 23.802], [8.424, 0.879, 18.537], [8.791, 3.082, 19.664], [7.43, 0.968, 22.415], [5.356, 4.924, 16.628], [2.5, 2.72, 24.218], [2.5, 6.222, 24.223], [4.889, 2.461, 15.95], [2.494, 9.684, 16.429], [9.285, 9.321, 15.835], [5.948, 5.187, 14.669], [1.576, 4.13, 10.591], [5.23, 1.438, 15.342], [2.508, 5.319, 14.122], [2.909, 2.375, 18.617], [1.686, 4.761, 14.705], [2.497, 4.699, 11.012], [3.417, 5.274, 11.435], [7.96, 3.23, 16.854], [2.276, 3.011, 17.833], [6.043, 9.736, 20.626], [5.976, 8.075, 18.68], [6.768, 4.581, 12.417], [9.7, 8.249, 15.891], [5.277, 2.828, 17.154], [9.174, 4.839, 16.345], [4.467, 8.721, 15.702], [3.494, 9.193, 16.074], [4.247, 3.436, 15.35], [5.419, 2.895, 13.343]]}, "notes_on_the_results": {"known_limit": "Where our DFT code holds a lanthanide's 4f shell in the core, it uses pslibrary's PAW files with an added f projector. That projector was set by agreement with VASP, so a repeat in VASP isn't wholly independent. "}, "run_times": ["melt and quench of 2 cells with the learned potential PET-MAD, 64 runs (167 atoms): 2,157 to 5,094 s each on 4 vCPUs (AMD EPYC, Intel Xeon).", "r²SCAN relaxation in our DFT code, 122 runs (167 atoms): 182 to 1,385 s each on 16 vCPUs (AMD EPYC, Intel Xeon).", "HSE06 single point in our DFT code, 4 runs (167 atoms): 470 to 719 s each on 16 vCPUs (AMD EPYC).", "r²SCAN relaxation in our DFT code (167 atoms): 643 s on 16 vCPUs (AMD EPYC)."]}